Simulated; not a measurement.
{"formula": "PrVO3", "space_group": "P2_1/c", "property": "magnetic ground state among collinear orders", "method": {"name": "r²SCAN+U (U = 1 eV on V)", "program": "our DFT code", "known_error": "On oxides and halides with a U in our tests, it told rightly whether a magnet has a net moment or is an antiferromagnet in 158 of 184, missed measured ordered moments by 0.3 μB on average, and gave an order to 10 of 11 that really have none. Its competing phases and elements may have used one too. Put on one zero, their energies agreed within 0.13 meV per atom in nine of ten, but about one magnetic run in fifty ended in another state."}, "notes": ["The moments are spins alone, and a site's is that within a sphere whose radius is about 0.4 of its atom's shortest bond.", "A label such as V2 counts that element's sites, in the structure's order.", "Pr is calculated as trivalent, with its 4f electrons held in the core, so their moment and levels are left out. Its PAW file is pslibrary's, regenerated with an added f projector that was set by agreement with VASP.", "Pr's filled 4f level can really lie above the anions' bands, and narrow the gap greatly.", "In our tests on oxides, the gap in r²SCAN with a U missed measured ones by 0.5 eV on average, and was about as often too wide as too narrow.", "With a U, an order of the d orbitals can distort a crystal far more than it really does."], "caution": "Some of these results are doubtful; see the notes after them.", "structure": {"cell": {"a": 5.49, "b": 5.575, "c": 9.539, "beta": 124.44}, "sites": [["Pr", "4e", 0.238, 0.0445, 0.7487], ["V", "2a", 0, 0, 0], ["V", "2d", 0.5, 0, 0.5], ["O", "4e", 0.1603, 0.2155, 0.455], ["O", "4e", 0.2483, 0.7122, 0.4587], ["O", "4e", 0.336, 0.0194, 0.2543]], "relaxed_in": "r²SCAN+U (U = 1 eV on V)", "starting_structure": "a calculated one from the Materials Project"}, "values": {"magnetic_order_without_4f_moments": "antiferromagnetic", "kind_of_order_is_decided_in_this_method": true, "net_moment_without_4f_moments_μB_per_formula_unit": 0.0, "site_moments_without_4f_moments_μB": {"V2": [1.49, -1.49], "V1": [1.48, -1.48]}, "list_of_orders": [{"order": "the ground state's order (spins opposed in half of the V1–V2 pairs at 3.91 Å, half at 3.94 Å, all of the V2–V2 pairs at 5.49 Å and half at 5.53 Å)", "energy_meV_per_magnetic_atom": -14.1}, {"order": "spins opposed in none of the V1–V2 pairs at 3.91 Å, all at 3.94 Å, none of the V2–V2 pairs at 5.49 Å and all at 5.53 Å", "energy_meV_per_magnetic_atom": -13.3}, {"order": "spins opposed in half of the V1–V2 pairs at 3.91 Å, all at 3.94 Å, none of the V2–V2 pairs at 5.49 Å and half at 5.53 Å", "energy_meV_per_magnetic_atom": -9.9}, {"order": "spins opposed in all of the V1–V2 pairs at 3.91 Å, all at 3.94 Å, none of the V2–V2 pairs at 5.49 Å and none at 5.53 Å", "energy_meV_per_magnetic_atom": -5.7}, {"order": "parallel spins", "energy_meV_per_magnetic_atom": 0}]}, "measured": ["The measured magnetic order of its V atoms is antiferromagnetic, in a C-type pattern, with canted moments, on a bulk sample, at low temperature (quoted by Kumar et al., arXiv:1903.04791, 2019).", "A real order can be non-collinear, or repeat over a longer distance than any of the few arrangements that are calculated."], "ground_state": {"method": "r²SCAN+U", "program": "our DFT code", "energy_above_hull_meV_per_atom": 0}, "notes_on_the_results": {"notes": ["By their coarse meshes of k-points, the list's energies can be several meV off.", "The crystal's relaxation began in space group Pnma with 20 atoms in the primitive cell, and didn't keep that symmetry.", "Spins are opposed in half of the V1–V2 pairs at 3.91 Å and in half at 3.93 Å. The pairs that O bridges at over 140° are V–O–V at 3.91 Å (153 to 155°) and 3.93 Å (153 to 154°), half opposed.", "This is the lowest state found from 21 collinear starts. The list's distances and energies, per V, are from rougher runs with fewer k-points, on the structure relaxed from parallel spins. With the two compared states relaxed and with the full k-points, this state lies 15.3 meV per V below parallel spins. The list leaves out further states, from −9.1 up.", "The electrons with a U may settle in several states, and this is the lowest that a search found in this cell. The orbitals with a U have less symmetry than the starting structure, and the atoms were free to follow. A run that starts from free atoms' orbitals, with high parallel spins, ends instead in another insulating state. That lies 4 meV per atom above the lowest state that a search of the orbitals finds, with both on a starting guess that a learned potential had relaxed and DFT hadn't."]}}